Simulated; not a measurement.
{"formula": "LuAlSi", "space_group": "Cmcm", "property": "electric field gradients and quadrupole couplings", "method": {"name": "r²SCAN", "program": "dft", "known_error": "In our tests on 74 crystals, 83 quadrupole couplings of various elements lay typically 10% from the measured ones, and within 25% four times in five, though small ones can be far off."}, "notes": ["The gradients are for atoms at rest. Vzz is the tensor's principal value of largest size. A coupling is the size of eQVzz/h, for the isotope's tabulated quadrupole moment Q (Stone, IAEA, INDC(NDS)-0833, 2021).", "Spin–orbit coupling is left out, which can move the gradients at and beside Lu. In our tests it moved some heavy elements' by next to nothing, and Bi's in Bi₂Se₃ by over half."], "caution": "Some of these results are doubtful; see the notes after them.", "structure": {"cell": {"a": 3.941, "b": 9.996, "c": 5.586}, "sites": [["Lu", "4c", 0, 0.305, 0.25], ["Al", "4a", 0, 0, 0], ["Si", "4c", 0, 0.6019, 0.25]], "relaxed_in": "r²SCAN", "starting_structure": "a calculated one from the Materials Project"}, "values": {"sites": {"Lu": {"Vzz_1e21_V_per_m2": -1.52, "asymmetry": 0.62, "isotope": "175Lu", "quadrupole_coupling_size_MHz": 129, "highest_NQR_line_MHz": 26.5}, "Al": {"Vzz_1e21_V_per_m2": -1.65, "asymmetry": 0.37, "Vzz_axis": "at 81° to its shortest bond (to Si)", "isotope": "27Al", "quadrupole_coupling_size_MHz": 5.84, "highest_NQR_line_MHz": 1.71}, "Si": {"Vzz_1e21_V_per_m2": 1.76, "asymmetry": 0.98}}}, "ground_state": {"method": "r²SCAN", "program": "dft", "energy_above_hull_meV_per_atom": 0, "magnetic_order": "none"}, "notes_on_the_results": {"notes": ["By Löwdin's projections, Al's p orbital along the axis of Vzz holds 0.87 electrons, and the two across it 0.64 each on average. These counts move charge from anions to cations, so they compare only between sites with like neighbours, and to about 0.03 electron. In our tests such counts followed large changes of a gradient, but not always those of about 10%.", "At Lu and Si, a coarser mesh of k-points may change the gradient by up to a quarter, or by 0.04 × 10²¹ V/m² where it is small.", "Where the asymmetry is near 1, Vzz's sign and axis say little."]}, "run_times": {"this_property": ["r²SCAN single point with electric field gradients (6 atoms, 3,600 k-points): 14 s on 16 vCPUs (AMD EPYC).", "r²SCAN single point with electric field gradients (6 atoms, 1,764 k-points): 25 s on 4 vCPUs (AMD EPYC).", "r²SCAN single point (6 atoms, 800 k-points): 16 s on 4 vCPUs (AMD EPYC).", "Together these used 6.5 vCPU-minutes."]}}